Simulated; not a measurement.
{"formula": "MgZr2Ga9", "space_group": "P4/mmm", "property": "relaxed structure and formation energy", "method": {"name": "r²SCAN", "program": "dft", "known_error": "On alloys and other crystals with few anions or none in our tests, it missed measured formation enthalpies by 0.05 eV per atom and volumes by 1.5% on average. Its competing phases and elements may have used any of our builds. Put on one zero, their energies agreed within 0.13 meV per atom in nine of ten, but about one magnetic run in fifty ended in another state."}, "notes": ["A learned potential took the relaxation's first steps, and DFT finished it. No distortion of lower symmetry was looked for, except any that an order of spins or orbitals brings, so the crystal may be unstable against one.", "The hull is built from a list of measured and predicted phases of these elements, in the same method. Most of those were relaxed by a learned potential and then loosely by DFT, which in a few left the potential's cell as it was.", "In our tests the cohesive energies of 22 transition metals missed by 0.4 eV per atom on average, and a compound carries its elements' errors in proportion.", "The states at the Fermi level are averaged over about 0.1 eV.", "A label such as Ga1 counts that element's sites, in the structure's order.", "The formation energy is relative to hcp Mg, ω-Zr (lower in r²SCAN than its usual form) and α-Ga.", "Our list of phases has no other structure of this formula, so none was compared."], "structure": {"cell": {"a": 4.072, "c": 12.475}, "sites": [["Mg", "1a", 0, 0, 0], ["Zr", "2g", 0, 0, 0.3387], ["Ga", "1c", 0.5, 0.5, 0], ["Ga", "2e", 0, 0.5, 0.5], ["Ga", "2h", 0.5, 0.5, 0.333], ["Ga", "4i", 0, 0.5, 0.1649]], "relaxed_in": "r²SCAN", "before_relaxation": {"source": "a calculated one from the Alexandria database", "space_group": "P4/mmm", "cell": {"a": 4.115, "c": 12.682}, "sites": [["Mg", "1a", 0, 0, 0], ["Zr", "2g", 0, 0, 0.3405], ["Ga", "1c", 0.5, 0.5, 0], ["Ga", "2e", 0, 0.5, 0.5], ["Ga", "2h", 0.5, 0.5, 0.3316], ["Ga", "4i", 0, 0.5, 0.1665]]}}, "values": {"formation_energy_eV_per_atom": -0.316, "energy_above_hull_meV_per_atom": 71, "cohesive_energy_eV_per_atom": 3.54, "band_gap_eV": 0.0, "states_at_fermi_level_per_eV_per_atom": 0.41, "unenhanced_sommerfeld_coefficient_mJ_per_K2_per_mol_of_atoms": 0.96, "density_g_per_cm3": 6.7, "volume_Å3_per_atom": 17.24, "magnetic_order": "none", "dimensions_of_bonding": 3, "is_polar": false, "nearest_neighbours_Å": {"Zr–Ga": 2.86, "Ga–Ga": 2.88, "Mg–Ga": 2.88}, "neighbours": {"Mg": "12 Ga (4 at 2.88 and 8 at 2.89 Å) [cuboctahedron]", "Zr": "12 Ga (4 at 2.86, 4 at 2.88 and 4 at 2.97 Å) [cuboctahedron]", "Ga1": "4 Mg at 2.88 Å and 8 Ga at 2.89 Å [cuboctahedron]", "Ga2": "4 Zr at 2.86 Å and 8 Ga (4 at 2.88 and 4 at 2.91 Å) [cuboctahedron]", "Ga3": "4 Zr at 2.88 Å and 8 Ga (4 at 2.91 and 4 at 2.92 Å) [cuboctahedron]", "Ga4": "8 Ga (4 at 2.88, 2 at 2.89 and 2 at 2.92 Å), 2 Mg at 2.89 Å and 2 Zr at 2.97 Å [cuboctahedron]"}, "lowest_mixture_of_other_formulas": [{"formula": "ZrGa3", "space_group": "I4/mmm", "share_of_atoms": 0.667, "formation_energy_eV_per_atom": -0.521, "structure_is_from": "the Materials Project"}, {"formula": "Mg2Ga5", "space_group": "I4/mmm", "share_of_atoms": 0.292, "formation_energy_eV_per_atom": -0.137, "structure_is_from": "the Materials Project"}, {"formula": "Ga", "share_of_atoms": 0.042}], "energy_above_that_mixture_meV_per_atom": 71}, "notes_on_the_results": {"notes": ["No lower state came from starting with parallel or opposed spins."]}, "run_times": {"relaxation_and_ground_state": ["The learned potential PET-MAD, first guess at the structure, which DFT may not use (12 atoms): 16 s on 4 vCPUs (Intel Xeon).", "r²SCAN single point, 6 runs (12 atoms): from 8 s (144 k-points, light settings) to 25 s (144 k-points, spin-polarised, light settings) on 4 vCPUs (AMD EPYC), summing to 98 s.", "r²SCAN single point, 4 runs (24 atoms, 72 k-points, spin-polarised, light settings): 10 to 14 s each on 16 vCPUs (AMD EPYC), summing to 44 s.", "r²SCAN relaxation, 2 runs (12 atoms): 9 s (243 k-points, 5 steps) and 10 s (432 k-points, 4 steps) on 16 vCPUs (AMD EPYC).", "r²SCAN single point with band energies (12 atoms, 200 k-points, bands at 134 k-points): 11 s on 16 vCPUs (AMD EPYC).", "Together these used 27 vCPU-minutes."]}}